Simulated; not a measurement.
{"formula": "Ru5Al6Ge", "space_group": "Immm", "property": "relaxed structure and formation energy", "method": {"name": "r²SCAN", "program": "dft", "known_error": "On alloys and other crystals with few anions or none in our tests, it missed measured formation enthalpies by 0.05 eV per atom and volumes by 1.5% on average. Its competing phases and elements may have used any of our builds. Put on one zero, their energies agreed within 0.13 meV per atom in nine of ten, but about one magnetic run in fifty ended in another state."}, "notes": ["A learned potential took the relaxation's first steps, and DFT finished it. No distortion of lower symmetry was looked for, except any that an order of spins or orbitals brings, so the crystal may be unstable against one.", "The hull is built from a list of measured and predicted phases of these elements, in the same method. Most of those were relaxed by a learned potential and then loosely by DFT, which in a few left the potential's cell as it was.", "In our tests the cohesive energies of 22 transition metals missed by 0.4 eV per atom on average, and a compound carries its elements' errors in proportion.", "The states at the Fermi level are averaged over about 0.1 eV.", "A label such as Ru1 counts that element's sites, in the structure's order.", "The formation energy is relative to hcp Ru, fcc Al and diamond Ge.", "Our list of phases has no other structure of this formula, so none was compared."], "structure": {"cell": {"a": 4.215, "b": 6.208, "c": 12.403}, "sites": [["Ru", "2a", 0, 0, 0], ["Ru", "4i", 0, 0, 0.3517], ["Ru", "4j", 0.5, 0, 0.1719], ["Al", "4h", 0, 0.2848, 0.5], ["Al", "8l", 0, 0.232, 0.1744], ["Ge", "2d", 0.5, 0, 0.5]], "relaxed_in": "r²SCAN", "before_relaxation": {"source": "a calculated one from the Alexandria database", "space_group": "Immm", "cell": {"a": 4.248, "b": 6.277, "c": 12.477}, "sites": [["Ru", "2a", 0, 0, 0], ["Ru", "4i", 0, 0, 0.352], ["Ru", "4j", 0.5, 0, 0.1724], ["Al", "4h", 0, 0.285, 0.5], ["Al", "8l", 0, 0.232, 0.174], ["Ge", "2d", 0.5, 0, 0.5]]}}, "values": {"formation_energy_eV_per_atom": -0.636, "energy_above_hull_meV_per_atom": 62, "cohesive_energy_eV_per_atom": 5.38, "band_gap_eV": 0.0, "states_at_fermi_level_per_eV_per_atom": 0.19, "unenhanced_sommerfeld_coefficient_mJ_per_K2_per_mol_of_atoms": 0.44, "density_g_per_cm3": 7.57, "volume_Å3_per_atom": 13.52, "magnetic_order": "none", "dimensions_of_bonding": 3, "is_polar": false, "nearest_neighbours_Å": {"Ru–Al": 2.5, "Al–Ge": 2.73}, "neighbours": {"Ru1": "8 Al (4 at 2.50 and 4 at 2.60 Å), 4 Ru at 3.00 Å and 2 Ge at 3.10 Å", "Ru2": "8 Al (2 at 2.55, 2 at 2.63 and 4 at 2.70 Å), 2 Ge at 2.80 Å and 4 Ru (2 at 3.07 and 2 at 3.12 Å)", "Ru3": "8 Al (2 at 2.52, 2 at 2.53 and 4 at 2.55 Å) and 6 Ru (2 at 3.00, 2 at 3.07 and 2 at 3.12 Å)", "Al1": "6 Ru (2 at 2.50, 2 at 2.52 and 2 at 2.55 Å), 5 Al (1 at 2.67 and 4 at 3.02 Å) and 2 Ge at 2.75 Å", "Al2": "7 Ru at 2.53 to 2.70 Å, 1 Ge at 2.73 Å and 5 Al (2 at 2.83, 1 at 2.88 and 2 at 3.02 Å)", "Ge": "8 Al (4 at 2.73 and 4 at 2.75 Å) and 6 Ru (4 at 2.80 and 2 at 3.10 Å)"}, "lowest_mixture_of_other_formulas": [{"formula": "Ru2Al3", "space_group": "I4/mmm", "share_of_atoms": 0.741, "formation_energy_eV_per_atom": -0.766, "structure_is_from": "the Materials Project"}, {"formula": "Ru3Al2Ge", "space_group": "Cmmm", "share_of_atoms": 0.167, "formation_energy_eV_per_atom": -0.599, "structure_is_from": "Alexandria"}, {"formula": "Ru2Ge3", "space_group": "Pbcn", "share_of_atoms": 0.093, "formation_energy_eV_per_atom": -0.326, "structure_is_from": "the Materials Project"}], "energy_above_that_mixture_meV_per_atom": 62}, "notes_on_the_results": {"notes": ["No lower state came from starting with parallel spins."]}, "run_times": {"relaxation_and_ground_state": ["The learned potential PET-MAD, first guess at the structure, which DFT may not use (12 atoms): 14 s on 4 vCPUs (AMD EPYC).", "r²SCAN single point, 5 runs (12 atoms): from 8 s (192 k-points, light settings) to 22 s (192 k-points, spin-polarised, light settings) on 4 vCPUs (AMD EPYC), summing to 79 s.", "r²SCAN relaxation (12 atoms, 243 k-points, 6 steps): 12 s on 16 vCPUs (AMD EPYC).", "r²SCAN single point with band energies (12 atoms, 320 k-points, bands at 210 k-points): 13 s on 16 vCPUs (AMD EPYC).", "Together these used 13 vCPU-minutes."]}}